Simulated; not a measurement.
{"formula": "Sr2Zr7O16", "space_group": "R-3", "property": "point defect", "of": {"defect": "Zr vacancy", "site": ["Zr", "18f", 0.0015, 0.3715, 0.885]}, "method": {"name": "HSE06 supercell at one k-point, with the atoms held where r²SCAN left them after a search in PBEsol, and corrected for its size", "program": "VASP 6.6.1, with our DFT code for the band gap and the permittivities, and pydefect 0.10.1 for the correction"}, "notes": ["At a charge of −2 or above, the vacancy's holes can bond the anions around it in many ways. So further starting structures brought those anions together, or moved one towards the empty site. The most promising new structures, if any, were also relaxed in r²SCAN, and count where it finds them clearly lower. A still lower one isn't ruled out.", "Only the nearest neighbours are listed, so longer bonds may be left out.", "The remaining notes are on the crystal's structure and ground state.", "The gap in r²SCAN is typically 20 to 30% too narrow, by our tests."], "caution": "Some of these results are doubtful; see the notes after them.", "structure": {"cell": {"a": 6.417, "c": 26.833}, "sites": [["Sr", "6c", 0, 0, 0.3335], ["Zr", "3a", 0, 0, 0], ["Zr", "18f", 0.0015, 0.3715, 0.885], ["O", "6c", 0, 0, 0.2367], ["O", "6c", 0, 0, 0.4283], ["O", "18f", 0.0057, 0.2802, 0.9577], ["O", "18f", 0.0135, 0.2898, 0.1367]], "relaxed_in": "r²SCAN", "starting_structure": "a calculated one from the Materials Project"}, "values": {"host_band_gap_eV": 5.67, "stable_charges": null, "transition_levels": [{"charges": "+3/+1", "above_valence_band_eV": null, "below_conduction_band_eV": null}, {"charges": "+1/-1", "above_valence_band_eV": 1.65, "below_conduction_band_eV": 4.02}, {"charges": "-1/-4", "above_valence_band_eV": null, "below_conduction_band_eV": null}]}, "ground_state": {"method": "r²SCAN", "program": "our DFT code", "energy_above_hull_meV_per_atom": 0, "magnetic_order": "none"}, "notes_on_the_results": {"notes": ["Charges from +4 to −4 were calculated, in a supercell of 75 atoms whose images lie 9.7 Å apart. There, at one mean-value k-point, away from Γ, VASP relaxed 95 defect structures with PBEsol, and then, with r²SCAN, the best at each charge that the defect held. A relaxation stops, often at its first step in the second functional, once it is predicted to gain under 4 meV more in the first or 8 meV in the second, and that gain is counted. One that runs out of steps may have up to 50 meV left. The size correction (after Kumagai and Oba) uses a static permittivity of 20 to 22 by axis. Of two sites it is on the one that is lowest at a charge of −4, by 1.79 eV in PBEsol. Its other charges were started only there, and on another site its levels may differ.", "VASP then ran HSE06 on ten of the defect's structures and on the perfect cell, with the atoms held. Those are the states that were stable in r²SCAN or might become so, and the hybrid hasn't tested any other charge. The valence-band top is the perfect cell's highest level, moved by r²SCAN's step from its k-point to the true top, and the gap of 5.7 eV is HSE06's by our DFT code.", "The study in r²SCAN has these doubts. The closed shell at a charge of +2 came out unstable beside a stable open one, from whose structure it wasn't started. So a lower form or spin of it may have been missed, and its energy and levels aren't settled. The closed shell at a charge of −2 came out unstable beside a stable open one, from whose structure it wasn't started. So a lower form or spin of it may have been missed, and its energy and levels aren't settled. With the Fermi level at the conduction-band bottom, Sr on Zr's site and a distant vacancy of Sr together cost 0.7 eV less, so there this vacancy may turn into such a pair. The hybrid ran only on its structures, so a level beside a charge of +2 and −2 isn't settled here either.", "As the Fermi level rises through the gap, the defect's charge seems to go from +3 to +1, then −1, then −4. (+3/+1) isn't settled, and came out 0.78 eV above the valence-band top and 4.89 eV below the conduction-band bottom. It takes more than one electron at once (negative U), and there the charge +2 lies 0.41 eV higher. (+1/−1) lies 1.65 eV above the valence-band top and 4.02 eV below the conduction-band bottom. It takes more than one electron at once, but there the charge 0 lies 0.01 eV higher, so near that a negative U isn't shown. (−1/−4) isn't settled, and came out 2.08 eV above the valence-band top and 3.59 eV below the conduction-band bottom. It takes more than one electron at once (negative U), and there the charge −2 lies 0.25 eV higher and −3 lies 0.16 eV higher.", "Counting from the valence-band top, the study from r²SCAN's energies, in the same gap, has (+3/+1) at 0.72 eV; (+1/0) at 1.49 eV; (0/−1) at 1.76 eV; (−1/−4) at 1.98 eV. Not all of that study's levels are settled.", "At a charge of −4, its 7 nearest O (at first 2.04 to 2.30 Å away) move by 0.1 to 0.4 Å outwards. At a charge of −1, with one unpaired electron and 68% of the atoms' spin on one O, one O atom nearby moves 1.5 Å, and then has 1 O at 1.36 Å. At a charge of +1, with one unpaired electron and 84% of the atoms' spin on two O, one O atom nearby moves 2.4 Å, into the empty site, and then has 2 O at 1.33 to 1.39 Å. At a charge of +3, with one unpaired electron and 86% of the atoms' spin on two O, one O atom nearby moves 1.4 Å towards the site, and then has 2 O at 1.31 to 1.43 Å, while one other O atom moves 0.7 Å, and 5 atoms have between them formed 3 O–O bonds of 1.31 to 1.51 Å.", "At a charge of +4, HSE06 leaves a force of 1.7 eV/Å, net of any in the perfect cell, on an atom of a localised state that misses being stable by 0.24 eV, so that state might gain up to some tenths of an eV by relaxing.", "HSE06 often makes so wide a gap too narrow, by a few tenths of an eV or, in the widest, by over 2 eV, so levels may lie further from one edge or both than is given, and one just inside the true gap may be missed."], "on_the_method": {"known_error": "This sort of defect wasn't checked systematically, but donors' levels deeper than 0.1 eV were 0.3 eV from measured ones on average, and anion vacancies' 0.5 eV."}}, "run_times": {"this_property": ["Our DFT code, r²SCAN single point (25 atoms, 32 k-points): 5 s on 4 vCPUs (AMD EPYC 9R45).", "Our DFT code, HSE06 single point with band energies (25 atoms, 25 k-points, bands at 3 k-points): 96 s on 16 vCPUs (AMD EPYC).", "Our DFT code, r²SCAN single point with band energies (25 atoms, 81 k-points, bands at 4 k-points): 15 s on 4 vCPUs (Intel Xeon 6975P-C).", "Our DFT code, r²SCAN DFPT Γ-point phonons, permittivity and Born charges with their ground state (25 atoms, 32 k-points, further k-points of its own for the field's response): 51 s on 16 vCPUs (AMD EPYC).", "pydefect, finite-size charge corrections, 103 runs: 1 to 3 s each on 4 vCPUs, summing to 3.6 min.", "Its runs, timed or not, include those on the perfect crystal, and the semilocal search for the defect's structures."]}}